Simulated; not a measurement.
{"series": "Interstitial Ni at the dislocations of GaSb", "what_changes": "the dislocation", "about": "These values are gathered from the members' own records, and the series may have further members that aren't given here. A pair of members is compared in the methods that have both. The methods disagree on it if two put it in opposite orders, each by more than any stated margin, and it's otherwise too close to tell if one is within that margin. Signs are counted likewise. A percentage is null where the mean size is within the margin. Agreement between methods doesn't show that they're right.", "quantities": [{"quantity": "the binding energy at the best place found, with the Fermi level at mid-gap unless a note says otherwise, in eV (positive for attraction)", "methods_and_checks": ["Plane-wave PAW DFT, on periodic arrays of dislocations 1 to 4 nm apart. r²SCAN relaxed the structures, and the other methods are single points. This kind of calculation missed its small check against measurements. In Si, r²SCAN binds neutral O 44% and neutral B 90% more strongly than measured, and neutral Au 53% more weakly, though measurements average over sites. A weaker check of sites, mostly against images of nitride alloys, passed with 9 of 10: in eight cases in GaN, AlN and diamond (four from one experiment) r²SCAN puts the solute on the observed side of the core, as its size alone would, and in GaN it picks the dislocation that gathers more Al, but not the one that gathers more Mg. Binding energies in other hosts, and the charge levels, are unchecked."], "members": [{"member": "90° Shockley partial (Ga core; double period)", "note": "Its charge is +1 at the core and 0 in the perfect crystal. Its record lists doubts.", "r²SCAN": 0.7, "HSE06": 0.76, "dielectric-dependent r²SCAN hybrid": 0.72}, {"member": "90° Shockley partial (Sb core; double period)", "note": "Its charge is −2 at the core and 0 in the perfect crystal. In r²SCAN the clean cell would itself take up charge at that Fermi level, so the neutral line isn't the true reference there. Its record lists other doubts."}, {"member": "30° Shockley partial (Ga core)", "note": "Its charge is +1 at the core and 0 in the perfect crystal. Its record lists doubts.", "r²SCAN": 0.35, "HSE06": 0.47, "dielectric-dependent r²SCAN hybrid": 0.39}, {"member": "30° Shockley partial (Sb core)", "note": "Its charge is −1 at the core and 0 in the perfect crystal. Its record lists doubts.", "r²SCAN": 0.84, "HSE06": 0.76, "dielectric-dependent r²SCAN hybrid": 0.82}]}]}